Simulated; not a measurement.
{"formula": "TmAgSi", "space_group": "P-62m", "property": "surface energy and work function", "of": {"face": "(0 0 0 1)", "terminations": ["Tm3Si, with Ag3Si2 at 2.06 Å beneath it as cut", "Ag3Si2, with Tm3Si at 2.06 Å beneath it as cut"]}, "method": {"name": "r²SCAN on a slab", "program": "our DFT code", "known_error": "In our r²SCAN tests, work functions were 0.2 eV too low on average and up to 0.7 (37 faces of 16 crystals), and five elements' mean surface energies within 21% of measurement; compounds' are untested."}, "notes": ["The surface stress is rough: in our test on one face of a metal, it went from 0.8 to 1.9 N/m with the mesh and the thickness.", "The cut breaks 21.5 Tm–Ag (3.09 to 3.27 Å), 14.3 Tm–Si (2.93 Å) and 7.2 Ag–Si (2.71 Å) bonds per nm², for the two new faces together.", "The slab's two sides differ, so its energy and stress are their means, and any pair of numbers is in the order of the terminations.", "The slab is bare and stoichiometric. A learned potential (PET-OMat) chose its cut and starting positions, from which r²SCAN relaxed it, with its middle held. A reconstruction may have been missed, and no other thickness was tried.", "The remaining notes are on the crystal's structure and ground state.", "Tm is calculated as trivalent, with its 4f electrons held in the core, so their moment and levels are left out. Its PAW file is pslibrary's, regenerated with an added f projector that was set by agreement with VASP."], "caution": "The crystal's structure or ground state is in some doubt; see the notes after the results.", "values": {"mean_surface_energy_J_per_m2": 1.81, "work_function_eV": [3.84, 4.8], "mean_tensile_surface_stress_averaged_over_directions_N_per_m": 1.3, "outer_atoms_move_out_from_slab_middle_A": [{"Tm": -0.05, "Si": 0.13}, {"Ag": -0.12, "Si": -0.04}]}, "structure": {"cell": {"a": 6.951, "c": 4.129}, "sites": [["Tm", "3f", 0.4182, 0, 0], ["Ag", "3g", 0.7485, 0, 0.5], ["Si", "1a", 0, 0, 0], ["Si", "2d", "1/3", "2/3", 0.5]], "relaxed_in": "r²SCAN", "starting_structure": "a calculated one from the Materials Project", "slab": {"atoms": 27, "thickness_A": 12.4, "surface_cell": {"a": 6.95, "b": 6.95, "gamma": 120.0}}}, "ground_state": {"method": "r²SCAN", "program": "our DFT code", "energy_above_hull_meV_per_atom": 0, "magnetic_order_without_4f_moments": "none"}, "notes_on_the_results": {"notes": ["The remaining notes are on the crystal's structure and ground state.", "Learned potentials relaxed some other structures of this formula and put them higher, and DFT didn't calculate them, so one may still be lower."]}, "run_times": {"this_property": ["The learned potential PET-OMat, first guess at the structure, which DFT may not use (9 atoms): 11 s on 4 vCPUs (AMD EPYC).", "The learned potential PET-OMat, screening and relaxations of candidate slabs, 3 runs (at most 112 atoms): from 22 s (1 face) to 3.5 min (11 faces) on 16 vCPUs (AMD EPYC), summing to 4.6 min.", "Our DFT code, r²SCAN relaxation in a fixed cell, 5 runs (cell with vacuum): from 22 s (27 atoms, 36 k-points, 4 steps) to 2.8 min (54 atoms, 30 k-points, 5 steps) on 16 vCPUs (AMD EPYC), summing to 8.1 min.", "Our DFT code, r²SCAN single point, 6 runs: from 27 s (27 atoms, 64 k-points, cell with vacuum) to 2.9 min (54 atoms, 56 k-points, cell with vacuum) on 16 vCPUs (AMD EPYC), summing to 9.1 min.", "Our DFT code, r²SCAN single point, 3 runs (9 atoms): from 32 s (1,024 k-points) to 2.1 min (1,232 k-points) on 4 vCPUs (AMD EPYC), summing to 4.7 min.", "Together these used 6.2 vCPU-hours.", "These runs were for 5 cuts of its faces together."]}}